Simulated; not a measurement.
{"property": "cleavage", "host": "Au", "host_structure": "fcc", "plane": "(1 1 0)", "series": ["The cleavage of fcc Au", "The cleavage of fcc crystals on (1 1 0)"], "definition": "The work of separation is the energy to part the crystal at a cut, per unit area, and so is the sum of the two new faces' energies. The rigid one moves the two sides apart with no atom relaxed, and the traction is its slope with the opening. The cut is the one with the lowest relaxed work that was found in the plane's own cell, and the lowest work also counts any wider cell that was searched. Griffith's toughness is the stress intensity at which a sharp mode-I crack on this plane releases the lowest work, by anisotropic elasticity in plane strain. It is given as a range over the directions of the crack's front. It leaves out lattice trapping and plastic flow, so a ductile metal's real toughness is far higher. The z axis is the plane's normal, so a slab's upper face is (1 1 0).", "method": "r²SCAN in VASP 6.6.1 (a patched build), on 11 atoms that are 16.0 Å thick, in a cell of 2.92 × 4.13 Å, with about 12.5 Å of vacuum once they're apart. The learned potential PET-MAD ranked 1 cut of the plane's own cell, and searched the lowest for other forms, in 32 relaxations from shakes and bursts of heat. It searched 3 doubled cells and the 2×2 one likewise, for reconstructions and stepped cuts, in 369 more. r²SCAN then relaxed the starts that are listed, and every value and structure here is DFT's. No atom was added or removed, and a reconstruction of a longer period would be missed. Proposed forms in which a layer peels off, or a whole dense plane of a clean face slides onto other sites, were left out, since in a metastable crystal they begin another phase. The slab's middle, with 3 of its atoms, was held as in the crystal. The rest was relaxed on 128 k-points, and the energy is on 320 k-points, with Methfessel–Paxton smearing of 0.3 eV and, where its faces differ, a dipole correction. A relaxation had that only if the slab has a gap and its two vacuum levels differ by over 1 eV. The closed cell has the same points in the plane, and its cut was opened by lengthening its third vector, with fewer points along that as it opens, which can move the curve's tail by up to 3% of the work. All values are from plane waves to 600 eV and the PAW dataset Au_sv_GW. Stresses were corrected for the basis's Pulay stress. The clean cells were run without spin. PBEsol, RPBE and r²SCAN+rVV10 repeated the key energies, and the traction at r²SCAN's peak, as single points on its structures, strained to their own lattices, but for r²SCAN+rVV10, which is on r²SCAN's. The other functionals had the starting moments of r²SCAN's magnetic states, and tried no others. Bader's charges are from critic2. Neighbours are listed out to 3.56 Å, or to 1.22 times the nearest one's distance if that is more, and gaps are those on the k-mesh. There is no spin–orbit coupling, zero-point motion or temperature.", "known_errors": "The main method missed its check against published measurements, most of them taken from abstracts or at second hand: Griffith's toughness was off by 64% (1.3 MPa√m) at the median of 12 measured planes of metallic crystals, and too low in 9, as plastic flow adds to the real one, and the order was right in 60% of the pairs whose measurements differ by over 30%. The plane of lowest toughness was one that is seen to cleave most readily in 36 of 47 crystals. In a sample of planes, a finer k-mesh or a thicker slab moved the work by under 1%, but by 3% where a face reconstructs deeply. Single points in a second code, our DFT code, on the same structures gave most works within 2%, and all within about 4%. With dispersion a slab still attracts its images: twice the vacuum raised such functionals' works by up to 0.013 J/m², which is 3% of a layered crystal's. A harder search of the wider cells was then added wherever a wider form competes, except in metallic elements, but such a plane may have a still lower one. The traction is that of the cut of the lowest rigid work, and on the learned potential another cut's peak is over 10% lower in 4% of planes.", "rigid_work_of_separation_J_per_m2": {"r2SCAN": 2.31, "PBEsol": 2.61, "RPBE": 1.457, "r2SCAN+rVV10": 3.0}, "relaxed_work_of_separation_J_per_m2": {"r2SCAN": 2.18, "PBEsol": 2.47, "RPBE": 1.364, "r2SCAN+rVV10": 2.85}, "relaxed_work_of_separation_in_a_wider_cell_J_per_m2": {"r2SCAN": 2.01, "PBEsol": 2.32, "RPBE": 1.21, "r2SCAN+rVV10": 2.7}, "agreement_on_the_lowest_work": "The methods span 1.49 J/m², or 72% of their mean size.", "peak_traction_GPa": {"r2SCAN": 13.8, "PBEsol": 16.4, "RPBE": 10.3, "r2SCAN+rVV10": 15.9}, "agreement_on_the_traction": "The methods span 6.1 GPa, or 43% of their mean size.", "opening_at_the_peak_r2SCAN_ang": 0.6, "Griffith_toughness_r2SCAN_MPa_sqrt_m": [0.334, 0.362], "stiffness_along_the_normal_r2SCAN_GPa": 180, "cut": {"bonds_broken_in_the_cell": "6 Au–Au of 2.92 Å", "outermost_atoms": "1 Au on both faces", "gap_between_its_atomic_planes_ang": 1.46, "bonds_broken_per_nm2": 49.9, "rigid_work_per_broken_bond_r2SCAN_eV": 0.29}, "perfect_crystal_r2SCAN": {"space_group": "Fm-3m (225)", "conventional_cell_to_which_the_indices_refer": {"a_ang": 4.125}, "atoms": [{"element": "Au", "neighbours_ang": "12 Au at 2.917", "bader_charge_e": 0.0}]}, "rigid_opening_r2SCAN": {"columns": ["opening_ang", "energy_J_per_m2", "traction_GPa"], "rows": ["0 | 0.0 | -0.08", "0.15 | 0.063 | 7.61", "0.3 | 0.21 | 11.5", "0.45 | 0.398 | 13.2", "0.6 | 0.602 | 13.8", "0.8 | 0.873 | 13.3", "1.05 | 1.186 | 11.7", "1.4 | 1.548 | 8.98", "1.9 | 1.899 | 5.4", "2.6 | 2.154 | 2.36", "3.6 | 2.277 | 0.56", "apart | 2.309 | –"]}, "starts_on_the_coarser_mesh_r2SCAN": [{"start": "the rigid cut", "work_J_per_m2": 2.18, "ended": "as the one given"}, {"start": "a shake of the best", "work_J_per_m2": 2.18}, {"start": "the potential's lowest", "cells": 2, "cut": "another, which is stepped", "work_J_per_m2": 2.01, "ended": "as the one given"}, {"start": "the potential's lowest", "cells": 4, "work_J_per_m2": 2.25}], "relaxed_slab_r2SCAN": {"work_function_eV": 4.93, "outermost_atoms_of_either_face": [{"element": "Au", "depth_ang": 0.0, "moved_outwards_ang": -0.12, "moved_sideways_ang": 0.0, "neighbours_ang": "4 Au at 2.822, 1 Au at 2.839, 2 Au at 2.917", "bader_charge_e": -0.03}, {"element": "Au", "depth_ang": 1.26, "moved_outwards_ang": 0.08, "moved_sideways_ang": 0.0, "neighbours_ang": "4 Au at 2.822, 2 Au at 2.917, 4 Au at 2.980, 1 Au at 2.991", "bader_charge_e": 0.01}], "structure": {"cell_ang": [[2.917, 0.0, 0.0], [0.0, 4.125, 0.0], [0.0, 0.0, 27.1]], "atoms_ang": ["Au 1.458 2.063 6.368", "Au 2.917 4.125 7.626", "Au 4.375 6.188 9.207", "Au 5.834 8.250 10.617", "Au 7.292 10.313 12.084", "Au 8.751 12.375 13.542", "Au 10.209 14.438 15.001", "Au 11.667 16.500 16.467", "Au 13.126 18.563 17.877", "Au 14.584 20.625 19.458", "Au 16.043 22.688 20.716"]}}, "slab_in_the_wider_cell_r2SCAN": {"cell": "2.92 × 8.25 Å", "sort": "a stepped cut, which shares the atoms otherwise between the sides", "work_function_eV": 5.01, "outermost_atoms_of_either_face": [{"element": "Au", "depth_ang": 0.0, "neighbours_ang": "5 Au at 2.793, 2 Au at 2.917", "bader_charge_e": -0.05}, {"element": "Au", "depth_ang": 1.12, "neighbours_ang": "2 Au at 2.794, 2 Au at 2.810, 2 Au at 2.917, 1 Au at 2.954, 2 Au at 3.052", "bader_charge_e": -0.01}, {"element": "Au", "depth_ang": 1.13, "neighbours_ang": "2 Au at 2.795, 2 Au at 2.811, 2 Au at 2.917, 1 Au at 2.939, 2 Au at 3.045", "bader_charge_e": -0.01}, {"element": "Au", "depth_ang": 2.42, "neighbours_ang": "4 Au at 2.810, 2 Au at 2.917, 4 Au at 2.967, 1 Au at 3.112", "bader_charge_e": -0.02}], "structure": {"cell_ang": [[2.917, 0.0, 0.0], [0.0, 8.25, 0.0], [0.0, 0.0, 28.5]], "atoms_ang": ["Au -1.458 2.072 6.550", "Au -2.917 8.224 7.681", "Au -2.917 4.174 7.673", "Au -4.375 10.322 9.337", "Au -4.375 6.195 8.970", "Au -5.834 12.458 10.626", "Au -5.834 8.180 10.620", "Au -7.292 14.444 12.083", "Au -7.292 10.314 12.113", "Au -8.751 16.500 13.542", "Au -8.751 12.375 13.542", "Au -10.209 18.563 15.000", "Au -10.209 14.438 15.000", "Au -11.667 20.624 16.429", "Au -11.667 16.494 16.460", "Au -13.126 22.757 17.922", "Au -13.126 18.479 17.916", "Au -14.584 24.743 19.572", "Au -14.584 20.616 19.205", "Au -16.043 26.764 20.869", "Au -16.043 22.714 20.861", "Au -17.501 28.866 21.992"]}}, "run_times": ["r²SCAN relaxation of the crystal, in VASP (1 atoms): 191 s on 16 vCPUs (Intel Xeon).", "a search of cuts and their faces on the learned potential PET-MAD (11 atoms): 73 s on 16 vCPUs (Intel Xeon).", "r²SCAN relaxation of a slab, in VASP (11 atoms): 1,355 s on 16 vCPUs (AMD EPYC).", "r²SCAN relaxation of a slab, from a shake, in VASP (11 atoms): 3,934 s on 16 vCPUs (AMD EPYC).", "r²SCAN single point of the closed cell, in VASP (11 atoms): 1,132 s on 16 vCPUs (Intel Xeon).", "r²SCAN single point of a slab, in VASP, 2 runs (11 atoms): 1,072 to 1,189 s each on 16 vCPUs (AMD EPYC).", "r²SCAN single point of a partly opened cut, in VASP, 10 runs (11 atoms): 1,280 to 2,280 s each on 16 vCPUs (AMD EPYC, Intel Xeon).", "PBEsol relaxation of the crystal, in VASP (1 atoms): 60 s on 16 vCPUs (AMD EPYC).", "PBEsol single point of the closed cell, in VASP (11 atoms): 662 s on 16 vCPUs (AMD EPYC).", "PBEsol single point of a slab, in VASP, 2 runs (11 atoms): 528 to 694 s each on 16 vCPUs (AMD EPYC).", "PBEsol single point of a partly opened cut, in VASP (11 atoms): 875 s on 16 vCPUs (AMD EPYC).", "RPBE relaxation of the crystal, in VASP (1 atoms): 42 s on 16 vCPUs (Intel Xeon).", "RPBE single point of the closed cell, in VASP (11 atoms): 597 s on 16 vCPUs (Intel Xeon).", "RPBE single point of a slab, in VASP, 2 runs (11 atoms): 539 to 598 s each on 16 vCPUs (AMD EPYC).", "RPBE single point of a partly opened cut, in VASP (11 atoms): 763 s on 16 vCPUs (AMD EPYC).", "r²SCAN+rVV10 single point of the closed cell, in VASP (11 atoms): 1,431 s on 16 vCPUs (AMD EPYC).", "r²SCAN+rVV10 single point of a slab, in VASP, 2 runs (11 atoms): 1,124 to 1,372 s each on 16 vCPUs (AMD EPYC).", "r²SCAN+rVV10 single point of a partly opened cut, in VASP (11 atoms): 1,813 s on 16 vCPUs (AMD EPYC).", "a search of faces in a wider cell on the learned potential PET-MAD, 4 runs (22 to 44 atoms): 123 to 621 s each on 16 vCPUs (AMD EPYC, Intel Xeon).", "r²SCAN relaxation of a slab, in VASP, 5 runs (22 to 44 atoms): 2,221 to 21,579 s each on 32 vCPUs (AMD EPYC, Intel Xeon).", "r²SCAN single point of a slab, in VASP, 2 runs (22 atoms): 2,055 to 2,662 s each on 32 vCPUs (AMD EPYC).", "PBEsol single point of a slab, in VASP, 2 runs (22 atoms): 899 to 2,074 s each on 32 vCPUs (Intel Xeon).", "RPBE single point of a slab, in VASP, 2 runs (22 atoms): 1,472 to 1,882 s each on 32 vCPUs (AMD EPYC, Intel Xeon).", "r²SCAN+rVV10 single point of a slab, in VASP, 2 runs (22 atoms): 1,219 to 3,080 s each on 32 vCPUs (AMD EPYC).", "r²SCAN phonons and stiffness of the unstrained crystal, in VASP (32 atoms): 8,925 s on 32 vCPUs (AMD EPYC)."]}